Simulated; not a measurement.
{"formula": "CsIn2PuCl6", "space_group": "C2", "property": "orbital make-up of the electronic states", "method": {"name": "r²SCAN+U (U = 1 eV on Pu), with Löwdin's projections of the states", "program": "dft", "known_error": "We haven't tested it with a U on an f shell, and without a U another choice of orbitals often changes a share by 10 to 60% of itself, and typically moves a centre by 0.1 eV, or by 0.3 for an early metal's d and 0.7 for a metal's p."}, "notes": ["The DFT code projects the states on free atoms' orbitals, made orthogonal by Löwdin's method, and our own script averages over energy, so counts and shares are approximate.", "A shell's centre is the mean energy of the middle 80% of its filled states, over all its element's atoms, and its marks are the means around their 10% and 90% points. Its count includes its share of the bonds, so a formally empty shell has one too.", "Energies are from the valence-band top, and states are counted down to −12 eV, or −17 for Cs 5p, In 5s, In 5p, Pu 6d and Cl 3p. A shell may have gaps between its marks, so its centre is a mean and needn't be a level. Weight in a distant band can pull a mark far out, and the centre too.", "The U lowers the filled states of the shell that it acts on and raises the empty ones, so these figures depend on its size.", "In reality the 5f states of Pu are much changed by spin–orbit coupling and by correlation, which are left out, so their figures are only a rough guide.", "The shares of the highest filled and the lowest empty state are means over any states that are degenerate with them. Those within 0.3 eV can differ, since a flatter band nearby can outweigh that state.", "The rest of the states lies in shells that aren't named, such as most elements' outer s, or in no orbital, as between the atoms. Most metals' empty p shells aren't projected on, so their neighbours' counts and shares take in part of that weight.", "The empty d shell of Cs isn't projected on, so the other atoms' shares take in part of that weight.", "The d shell of Pu is wide enough to take in part of the neighbours' states, so its weight in the filled states can be too high.", "These states are calculated without spin–orbit coupling, which would split Cs 5p and In 5p.", "The remaining notes are on the crystal's structure and ground state.", "With spin–orbit coupling a gap in r²SCAN+U is usually too narrow, so it needn't be nearer the real one than the gap without.", "r²SCAN+U can choose the wrong magnetic order, or give one to a crystal that really has none."], "caution": "The crystal's structure or ground state is in some doubt; see the notes after the results.", "values": {"filled_shells": {"Cs 5p": {"electrons_per_atom": 6.0, "centre_eV": -7.66, "lower_mark_eV": -7.7, "upper_mark_eV": -7.6}, "In 5s": {"electrons_per_atom": 1.9, "centre_eV": -2.19, "lower_mark_eV": -4.6, "upper_mark_eV": -0.6}, "In 5p": {"electrons_per_atom": 0.7, "centre_eV": null, "lower_mark_eV": null, "upper_mark_eV": -0.7}, "Pu 6d": {"electrons_per_atom": 1.8, "centre_eV": null, "lower_mark_eV": null, "upper_mark_eV": -2.6}, "Pu 5f": {"electrons_per_atom": 5.2, "centre_eV": -0.55, "lower_mark_eV": -2.2, "upper_mark_eV": 0.0}, "Cl 3p": {"electrons_per_atom": 5.4, "centre_eV": -2.72, "lower_mark_eV": -3.9, "upper_mark_eV": -1.7}}, "shares_within_0.3_eV_of_the_valence_band_top_percent": {"Pu 5f": 87, "Cl 3p": 8, "In 5s": 3, "In 5p": 1, "the rest": 1}, "shares_within_0.3_eV_of_the_conduction_band_bottom_percent": {"Pu 5f": 92, "Cl 3p": 6, "the rest": 2}, "shares_of_the_highest_filled_state_percent": {"Pu 5f": 97, "In 5s": 1, "Cl 3p": 1}, "shares_of_the_lowest_empty_state_percent": {"Pu 5f": 93, "Cl 3p": 5, "the rest": 2}, "other_spins_edge_below_the_valence_band_top_eV": 0.54, "other_spins_edge_above_the_conduction_band_bottom_eV": 1.21, "top_and_bottom_have_opposite_spins": false}, "structure": {"cell": {"a": 12.734, "b": 7.685, "c": 8.627, "beta": 115.52}, "sites": [["Cs", "2a", 0, 0, 0], ["In", "4c", 0.2236, 0.9455, 0.6919], ["Pu", "2b", 0, 0.5214, 0.5], ["Cl", "4c", 0.0865, 0.2812, 0.3549], ["Cl", "4c", 0.0952, 0.7753, 0.3767], ["Cl", "4c", 0.1972, 0.5846, 0.7967]], "relaxed_in": "r²SCAN+U (U = 1 eV on Pu)", "starting_structure": "a calculated one from the Alexandria database"}, "ground_state": {"method": "r²SCAN+U", "program": "dft", "energy_above_hull_meV_per_atom": 40, "magnetic_order": "ferromagnetic", "kind_of_order_is_decided_in_this_method": false}, "notes_on_the_results": {"notes": ["Part of In 5p lies far down, among the s bands, which pull its lower mark down to −14.9 eV, and can pull its centre too, which comes out at −4.14 eV, so neither is given as a value.", "Part of Pu 6d lies far down, among the s bands, which pull its lower mark down to −15.0 eV, and can pull its centre too, which comes out at −5.86 eV, so neither is given as a value.", "The highest energy at which Cs 5p holds most of the states is −7.60 eV, and the next band begins 2.85 eV above that.", "The remaining notes are on the crystal's structure and ground state.", "The crystal's relaxation moved far from the starting structure.", "The crystal's relaxation began in space group R3 with 10 atoms in the primitive cell, and didn't keep that symmetry.", "The ground state's moments on plutonium are the spins alone, without the orbital moments that spin–orbit coupling brings. The real moments on plutonium, and their order, may be quite different, or they may vanish.", "The magnetic order is undecided, since the lowest states are too close to rank with confidence. The spins lie 7.4 Å or more apart and hardly couple, so they would be paramagnetic at all but the lowest temperatures.", "The electrons with a U may settle in several states, and this is the lowest that a search found in this cell. An order of f orbitals can distort a crystal far more here than it really does."]}, "run_times": {"this_property": ["r²SCAN+U single point with density of states (10 atoms, 4×4×4 k-mesh, 567-point k-mesh for the density of states, spin-polarised): 5.3 min on 16 vCPUs (Intel Xeon)."]}}